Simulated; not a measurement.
{"formula": "CaCo3V4O12", "space_group": "P1", "property": "a calculation that gave no result", "of": {"calculation": "piezoelectricity"}, "method": {"name": "piezoelectricity, for the crystal as relaxed in r²SCAN+U (U = 2.3 eV on Co and 1 eV on V)", "program": "dft"}, "notes": ["Perturbation theory here doesn't take r²SCAN+U with spin. So this calculation moves atoms for the vibrations and the Born charges, and takes the electronic permittivity from HSE06, or failing that from PBEsol. It also repeats the whole in PBEsol, for comparison.", "The remaining notes are on the crystal's structure and ground state.", "In our tests on oxides, the gap in r²SCAN with a U missed measured ones by 0.5 eV on average, and was about as often too wide as too narrow.", "r²SCAN+U can choose the wrong magnetic order, or give one to a crystal that really has none.", "With a U, an order of the d orbitals can distort a crystal far more than it really does."], "caution": "The crystal's structure or ground state is in some doubt; see the notes after the results.", "structure": {"cell": {"a": 6.353, "b": 6.369, "c": 6.372, "alpha": 109.49, "beta": 109.49, "gamma": 109.25}, "sites": [["Ca", "1a", 0, 0, 0], ["Co", "1a", 0.4522, 0.5022, 0.9561], ["Co", "1a", 0.4961, 0.9592, 0.4531], ["Co", "1a", 0.9979, 0.4905, 0.4939], ["V", "1a", 0.4949, 0.0033, 0.9861], ["V", "1a", 0.5013, 0.4999, 0.491], ["V", "1a", 0.9801, 0.4861, 0.9834], ["V", "1a", 0.9968, 0.9899, 0.4912], ["O", "1a", 0.1049, 0.8163, 0.3046], ["O", "1a", 0.1885, 0.6851, 0.8757], ["O", "1a", 0.2047, 0.3054, 0.4995], ["O", "1a", 0.295, 0.4993, 0.1893], ["O", "1a", 0.297, 0.1155, 0.8239], ["O", "1a", 0.4763, 0.1795, 0.2919], ["O", "1a", 0.5165, 0.8148, 0.6978], ["O", "1a", 0.6909, 0.8859, 0.1879], ["O", "1a", 0.7114, 0.5189, 0.8253], ["O", "1a", 0.8069, 0.6908, 0.5175], ["O", "1a", 0.8219, 0.2909, 0.1147], ["O", "1a", 0.8874, 0.1764, 0.6919]], "relaxed_in": "r²SCAN+U (U = 2.3 eV on Co and 1 eV on V)", "starting_structure": "a measured one from the Crystallography Open Database"}, "ground_state": {"method": "r²SCAN+U", "program": "dft", "energy_above_hull_meV_per_atom": 57, "magnetic_order": "antiferromagnetic", "kind_of_order_is_decided_in_this_method": false}, "notes_on_the_results": {"notes": ["Under a small strain the magnetic atoms' orbitals changed their filling, so the response couldn't be followed.", "The remaining notes are on the crystal's structure and ground state.", "The crystal's relaxation began in space group Im-3 with 20 atoms in the primitive cell, and didn't keep that symmetry.", "The magnetic order is undecided, since the lowest states are too close to rank with confidence.", "The pattern of the opposed spins is in doubt, since the order that was lowest in rougher runs seems to lack a change of structure by which the ground state gained. The gap depends on the order: in r²SCAN+U and on the same k-points, another state, with a net moment of 7.0 μB per formula unit, has a gap that is 0.25 eV narrower."]}, "run_times": {"this_calculation": ["r²SCAN+U finite-difference Γ-point phonons with their ground state (40 atoms, 60 k-points, spin-polarised): 6.0 h on 16 vCPUs (AMD EPYC).", "r²SCAN+U single point with Berry-phase polarisation, 131 runs (40 atoms, spin-polarised): from 3.6 min (144 k-points) to 12 min (245 k-points) on 16 vCPUs, summing to 12 h.", "HSE06 single point (40 atoms, 24 k-points, spin-polarised): 3.8 h on 16 vCPUs (AMD EPYC).", "HSE06 DFPT permittivity and Born charges with their ground state (40 atoms, 24 k-points, further k-points of its own for the field's response, spin-polarised): 30 min on 32 vCPUs (AMD EPYC).", "Together these used 362 vCPU-hours."]}}